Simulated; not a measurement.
{"series": "A metal's adatom takes a ligand from the terrace and desorbs (the metal and its face: Nb on Nb(110); the element that it takes: F; the atoms of that element that it already has: 2; the atoms of that element on the cell's terrace: 1)", "what_changes": "its other ligands, which are O atoms", "about": "These values are gathered from the members' own records, and the series may have further members that aren't given here. A pair of members is compared in the methods that have both. The methods disagree on it if two put it in opposite orders, each by more than any stated margin, and it's otherwise too close to tell if one is within that margin. Signs are counted likewise. A percentage is null where the mean size is within the margin. Agreement between methods doesn't show that they're right.", "quantities": [{"quantity": "the barrier to the ligand's uptake, from the lowest earlier minimum, in eV", "methods_and_checks": ["Plane-wave PAW DFT on slabs in the DFT code, with no zero-point terms. A learned potential proposed the structures, r²SCAN+rVV10 converged them, and any other method is a single point on those. This sort of step hasn't been checked against measurements. In a related check of 14 measured bonds of H, O, Cl and I atoms to metals, r²SCAN+rVV10 overbound by a mean 12% (28% in the four with a halogen), where RPBE erred by 5%. RPBE has no dispersion term, so can put a state that dispersion binds, as it does a large adsorbed molecule, far too high. The methods' agreement is therefore also counted without it. Each member's path starts from just one arrangement. So a difference of several tenths of an eV, or as much as a barrier itself, may only reflect the side from which the ligand comes, or a missed path."], "members": [{"member": "0", "note": "Its own record lists a doubt. It counts from a form of the surface 0.11 eV below the prepared one. The barrier counts from before a move of 2.2 Å to the path's start, whose own saddle wasn't located. ", "r²SCAN+rVV10": 0.86, "rev-vdW-DF2": 0.72, "RPBE": 0.7}, {"member": "1", "note": "Its own record lists a doubt. Its saddle is very loose, or another motion's. The barrier counts from before a move of 3.3 Å to the path's start, whose own saddle wasn't located. Its path ends 0.20 eV above the lowest adsorbed product found. ", "r²SCAN+rVV10": 0.66, "rev-vdW-DF2": 0.6, "RPBE": 0.55}], "agreement": {"margin": 0.03, "all methods but RPBE": {"on_each_member's_sign": {"agree": 2, "disagree": 0}, "on_each_pair's_order": {"agree": 1, "disagree": 0}}, "all methods": {"on_each_member's_sign": {"agree": 2, "disagree": 0}, "on_each_pair's_order": {"agree": 1, "disagree": 0}}, "rev-vdW-DF2 against r²SCAN+rVV10": {"on_each_member's_sign": {"agree": 2, "disagree": 0}, "on_each_pair's_order": {"agree": 1, "disagree": 0}, "mean_difference": -0.1, "mean_absolute_difference_as_percent_of_the_mean_size": 13.2, "mean_absolute_difference_in_changes_between_members_as_percent_of_their_mean_size": 40.0}, "RPBE against r²SCAN+rVV10": {"on_each_member's_sign": {"agree": 2, "disagree": 0}, "on_each_pair's_order": {"agree": 1, "disagree": 0}, "mean_difference": -0.135, "mean_absolute_difference_as_percent_of_the_mean_size": 17.8, "mean_absolute_difference_in_changes_between_members_as_percent_of_their_mean_size": 25.0}}}, {"quantity": "the reaction energy of the ligand's uptake, to the lowest adsorbed product found, in eV", "methods_and_checks": ["Plane-wave PAW DFT on slabs in the DFT code, with no zero-point terms. A learned potential proposed the structures, r²SCAN+rVV10 converged them, and any other method is a single point on those. This sort of step hasn't been checked against measurements. In a related check of 14 measured bonds of H, O, Cl and I atoms to metals, r²SCAN+rVV10 overbound by a mean 12% (28% in the four with a halogen), where RPBE erred by 5%. RPBE has no dispersion term, so can put a state that dispersion binds, as it does a large adsorbed molecule, far too high. The methods' agreement is therefore also counted without it."], "members": [{"member": "0", "note": "Its own record lists a doubt. It counts from a form of the surface 0.11 eV below the prepared one.", "r²SCAN+rVV10": 0.74, "rev-vdW-DF2": 0.59, "RPBE": 0.51}, {"member": "1", "note": "Its own record lists a doubt.", "r²SCAN+rVV10": 0.33, "rev-vdW-DF2": 0.29, "RPBE": 0.23}], "agreement": {"margin": 0.03, "all methods but RPBE": {"on_each_member's_sign": {"agree": 2, "disagree": 0}, "on_each_pair's_order": {"agree": 1, "disagree": 0}}, "all methods": {"on_each_member's_sign": {"agree": 2, "disagree": 0}, "on_each_pair's_order": {"agree": 1, "disagree": 0}}, "rev-vdW-DF2 against r²SCAN+rVV10": {"on_each_member's_sign": {"agree": 2, "disagree": 0}, "on_each_pair's_order": {"agree": 1, "disagree": 0}, "mean_difference": -0.095, "mean_absolute_difference_as_percent_of_the_mean_size": 17.8, "mean_absolute_difference_in_changes_between_members_as_percent_of_their_mean_size": 26.8}, "RPBE against r²SCAN+rVV10": {"on_each_member's_sign": {"agree": 2, "disagree": 0}, "on_each_pair's_order": {"agree": 1, "disagree": 0}, "mean_difference": -0.165, "mean_absolute_difference_as_percent_of_the_mean_size": 30.8, "mean_absolute_difference_in_changes_between_members_as_percent_of_their_mean_size": 31.7}}}, {"quantity": "the desorption energy of the lowest adsorbed product found, in eV", "methods_and_checks": ["Plane-wave PAW DFT on slabs in the DFT code, with no zero-point terms. A learned potential proposed the structures, r²SCAN+rVV10 converged them, and any other method is a single point on those. This sort of step hasn't been checked against measurements. In a related check of 14 measured bonds of H, O, Cl and I atoms to metals, r²SCAN+rVV10 overbound by a mean 12% (28% in the four with a halogen), where RPBE erred by 5%. RPBE has no dispersion term, so can put a state that dispersion binds, as it does a large adsorbed molecule, far too high. The methods' agreement is therefore also counted without it."], "members": [{"member": "0", "note": "Its own record lists a doubt.", "r²SCAN+rVV10": 3.94, "rev-vdW-DF2": 3.7, "RPBE": 2.51}, {"member": "1", "note": "Its own record lists a doubt.", "r²SCAN+rVV10": 3.65, "rev-vdW-DF2": 3.02, "RPBE": 1.65}], "agreement": {"margin": 0.03, "all methods but RPBE": {"on_each_member's_sign": {"agree": 2, "disagree": 0}, "on_each_pair's_order": {"agree": 1, "disagree": 0}}, "all methods": {"on_each_member's_sign": {"agree": 2, "disagree": 0}, "on_each_pair's_order": {"agree": 1, "disagree": 0}}, "rev-vdW-DF2 against r²SCAN+rVV10": {"on_each_member's_sign": {"agree": 2, "disagree": 0}, "on_each_pair's_order": {"agree": 1, "disagree": 0}, "mean_difference": -0.435, "mean_absolute_difference_as_percent_of_the_mean_size": 11.5, "mean_absolute_difference_in_changes_between_members_as_percent_of_their_mean_size": 134.5}, "RPBE against r²SCAN+rVV10": {"on_each_member's_sign": {"agree": 2, "disagree": 0}, "on_each_pair's_order": {"agree": 1, "disagree": 0}, "mean_difference": -1.72, "mean_absolute_difference_as_percent_of_the_mean_size": 45.2, "mean_absolute_difference_in_changes_between_members_as_percent_of_their_mean_size": 196.6}}}, {"quantity": "the reaction energy, to the product in the gas, in eV", "methods_and_checks": ["Plane-wave PAW DFT on slabs in the DFT code, with no zero-point terms. A learned potential proposed the structures, r²SCAN+rVV10 converged them, and any other method is a single point on those. This sort of step hasn't been checked against measurements. In a related check of 14 measured bonds of H, O, Cl and I atoms to metals, r²SCAN+rVV10 overbound by a mean 12% (28% in the four with a halogen), where RPBE erred by 5%. RPBE has no dispersion term, so can put a state that dispersion binds, as it does a large adsorbed molecule, far too high. The methods' agreement is therefore also counted without it."], "members": [{"member": "0", "note": "Its own record lists a doubt. It counts from a form of the surface 0.11 eV below the prepared one.", "r²SCAN+rVV10": 4.68, "rev-vdW-DF2": 4.29, "RPBE": 3.02}, {"member": "1", "note": "Its own record lists a doubt.", "r²SCAN+rVV10": 3.98, "rev-vdW-DF2": 3.3, "RPBE": 1.88}], "agreement": {"margin": 0.03, "all methods but RPBE": {"on_each_member's_sign": {"agree": 2, "disagree": 0}, "on_each_pair's_order": {"agree": 1, "disagree": 0}}, "all methods": {"on_each_member's_sign": {"agree": 2, "disagree": 0}, "on_each_pair's_order": {"agree": 1, "disagree": 0}}, "rev-vdW-DF2 against r²SCAN+rVV10": {"on_each_member's_sign": {"agree": 2, "disagree": 0}, "on_each_pair's_order": {"agree": 1, "disagree": 0}, "mean_difference": -0.535, "mean_absolute_difference_as_percent_of_the_mean_size": 12.4, "mean_absolute_difference_in_changes_between_members_as_percent_of_their_mean_size": 41.4}, "RPBE against r²SCAN+rVV10": {"on_each_member's_sign": {"agree": 2, "disagree": 0}, "on_each_pair's_order": {"agree": 1, "disagree": 0}, "mean_difference": -1.88, "mean_absolute_difference_as_percent_of_the_mean_size": 43.4, "mean_absolute_difference_in_changes_between_members_as_percent_of_their_mean_size": 62.9}}}]}